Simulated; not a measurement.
{"formula": "Y2Ni4CuP3", "space_group": "P-4m2", "property": "optical response and colour of a metal", "method": {"name": "r²SCAN", "program": "dft", "known_error": "In our tests on 21 metals, its reflectance near 633 nm missed the measured one by 4 percentage points in the median, but by 19 to 28 in copper, TiN and AuAl₂, and in an earlier test by 38 in VN."}, "notes": ["The spectrum is that of independent particles, without local fields or spin–orbit coupling. The free electrons' damping isn't calculated, but taken as 0.1 eV. The transitions between bands are smeared by 0.1 eV, and their lifetimes, which would smooth peaks and dips, are left out.", "A reflectance is a flat surface's at normal incidence, and the colour is that of its mirror reflection in daylight. They and ε are means over polarisations. The film is free-standing and has that mean ε, and the sunlight is AM1.5G. The sphere is far smaller than the wavelength, and a value for a range is a mean over photon energy.", "The lowest plasmon is taken as the first energy at which ε₁ rises through zero with an ε₂ under 2, or under 5 if that zero is sharp. The strongest peak of energy loss can lie far higher. Over 8 eV ε₁ often grazes zero, so the plasmon can be many eV wide, and another zero could have counted. Its energy hasn't been tested against measurement."], "values": {"unscreened_plasma_energy_of_free_electrons_eV": 3.67, "least_unscreened_plasma_energy_over_polarisations_eV": 2.49, "polarisation_of_plasmon_and_onset": "across c", "lowest_plasmon_eV": 17.8, "interband_onset_eV": null, "reflectance_percent": {"450 nm": 41, "550 nm": 42, "633 nm": 51, "650 nm": 52}, "permittivity_at_633_nm": {"ε1": -1.8, "ε2": 13}, "interband_ε2": {"0.5 eV": 65, "0.75 eV": 39, "1 eV": 29, "1.25 eV": 20, "1.5 eV": 20, "2 eV": 12, "3 eV": 11, "5 eV": 8.9}, "plasmonic_quality_−ε1/ε2_at_633_nm": 0.14, "colour_CIELAB": {"L*": 72, "a*": 4, "b*": 4, "C*": 6}, "sunlight_absorbed_by_an_opaque_piece_percent": 47, "daylight_through_a_10_nm_film_percent": 36, "width_of_hyperbolic_range_eV": 0.0, "absorption_of_a_small_sphere_in_water_um2_per_um3": {"400 to 700 nm": 19, "700 to 1350 nm": 6.9}, "mean_interband_ε2_from_800_to_2500_nm": 32}, "structure": {"cell": {"a": 3.907, "c": 9.235}, "sites": [["Y", "2g", 0, 0.5, 0.2478], ["Ni", "1a", 0, 0, 0], ["Ni", "1b", 0.5, 0.5, 0], ["Ni", "2g", 0, 0.5, 0.6284], ["Cu", "1c", 0.5, 0.5, 0.5], ["P", "1d", 0, 0, 0.5], ["P", "2g", 0, 0.5, 0.8675]], "relaxed_in": "r²SCAN", "starting_structure": "a calculated one from the Alexandria database"}, "ground_state": {"method": "r²SCAN", "program": "dft", "energy_above_hull_meV_per_atom": 45, "magnetic_order": "none"}, "notes_on_the_results": {"notes": ["The free electrons' plasma energy is 3.67 eV (4.1 across c and 2.5 along c). The plasmon is given for light polarised across c, where the crystal conducts best. That polarisation's ε₁ first rises through zero at 1.29 eV, but with an ε₂ of 17 that is too damped to count as a plasmon. The lowest zero that is sharp, or has little loss, is the plasmon at 17.80 eV.", "Up to 8 eV, the mean ε₂ of the transitions between bands has a local peak of 8.6 at 7.4 eV. For light polarised across c, the ε₂ of the transitions between bands is already over 1 at 0.3 eV, the lowest energy that is looked at, so no onset is given. A clear window, in which it stays under 1 just above the plasmon, is looked for only where the plasmon lies under 5 eV.", "At 633 nm, by axis, ε is 0.49 + 14i across c and −6.4 + 12i along c. Depending on the polarisation, it reflects 47% across c and 59% along c, a contrast of 12 points.", "The absorption of a small sphere of it in water has no strong, clear peak between 0.5 and 5 eV, but rises to 45 μm² per μm³ by 5 eV. The sphere's plasmon needs ε₁ near −3.5 and a small ε₂.", "From 1.29 eV to 2.31 eV, ε₁ is negative for one polarisation and positive for another, and that is the widest of several such stretches. But to count as hyperbolic it has to be larger in size than ε₂ in both, and no such range is 0.05 eV wide. Within that stretch it comes nearest at 2.17 eV, where ε is 2.0 + 12i across c and −1.8 + 10i along c."]}, "run_times": {"this_property": ["r²SCAN single point with independent-particle optics (10 atoms, 432 k-points, 141 bands, k·p interpolation between the k-points): 2.0 min on 4 vCPUs (AMD EPYC)."]}}